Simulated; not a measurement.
{"formula": "Ca2HfO4", "space_group": "Pbam", "property": "point defect", "of": {"defect": "V on Hf's site"}, "method": {"name": "r²SCAN supercell at one k-point, searched from several starting structures in PBEsol, relaxed in VASP, given its energies by single points in our DFT code, corrected for its size, and set against HSE06's band edges", "program": "VASP 6.6.1 for the supercells' structures, with our DFT code for their energies, our DFT code for the band edges and the permittivity, and pydefect 0.10.1 for the correction", "known_error": "Twenty-nine levels of Ti to Cu, nearly all in tetrahedral semiconductors, were 0.2 eV from measured ones on average, but both in gaps of over 3.5 eV were 0.8 too high; formation energies were 0.5 eV off for Schottky and Frenkel pairs, nearly all in halides, and a like calculation of neutral oxygen vacancies was 0.8 eV off. All those tests but the oxygen vacancies' had VASP's energies for the supercells, and not our DFT code's. The cells weren't relaxed again in our DFT code, which would usually change the energies only slightly. A capture's relaxation and emission peak are more sensitive to that."}, "notes": ["Charges from +1 to −3 were calculated, in a supercell of 84 atoms whose images lie 11.3 Å apart. There, at one mean-value k-point, away from Γ, VASP relaxed 27 defect structures with PBEsol, and then, with r²SCAN, the best at each charge that the defect held. A relaxation stops, often at its first step in the second functional, once it is predicted to gain under 4 meV more in the first or 8 meV in the second, and that gain is counted. One that runs out of steps may have up to 50 meV left. The size correction (after Kumagai and Oba) uses a static permittivity of 12 to 23 by axis.", "Where V has a partly filled d or f shell, its levels are less sure, since r²SCAN misplaces such a shell.", "The remaining notes are on the crystal's structure and ground state.", "The gap in r²SCAN is typically 20 to 30% too narrow, by our tests."], "caution": "Some of these results are doubtful; see the notes after them.", "values": {"host_band_gap_eV": 5.47, "stable_charges": [1, 0, -1, -2], "transition_levels": [{"charges": "+1/0", "above_valence_band_eV": 2.22, "below_conduction_band_eV": 3.25}, {"charges": "0/-1", "above_valence_band_eV": 3.45, "below_conduction_band_eV": 2.02}, {"charges": "-1/-2", "above_valence_band_eV": 4.72, "below_conduction_band_eV": 0.75}], "formation_energy_with_fermi_level_at_valence_band_top_eV": {"+1": -1.73, "0": 0.49, "-1": 3.94, "-2": 8.66}, "formation_energy_with_fermi_level_in_mid_gap_eV": 0.49, "growth_for_these_energies": {"favours_the_defect": "most", "chemical_potentials_from_elements_at_0_K_eV": {"V": -1.3, "Hf": -4.45}, "in_equilibrium_with": ["solid CaHfO₃ from the Materials Project", "solid CaVO₃ from the Materials Project"]}, "unpaired_electrons": {"+1": 0, "0": 1, "-1": 2, "-2": 3}, "capture_of_a_carrier": {"charge_before": 1, "captures": "electron", "zero_phonon_line_eV": 3.25, "relaxation_energy_eV": 1.22, "mean_phonon_energy_meV": 70, "huang_rhys_factor": 17.5, "classical_barrier_to_nonradiative_capture_eV": 0.84, "emission_peak_if_radiative_eV": 2.02, "emission_width_at_300_K_eV": 0.74}}, "structure": {"cell": {"a": 5.709, "b": 9.847, "c": 3.263}, "sites": [["Ca", "4g", 0.0668, 0.3195, 0], ["Hf", "2b", 0, 0, 0.5], ["O", "4g", 0.2278, 0.0444, 0], ["O", "4h", 0.1378, 0.8065, 0.5]], "relaxed_in": "r²SCAN", "starting_structure": "a calculated one from the Materials Project"}, "ground_state": {"method": "r²SCAN", "program": "our DFT code", "energy_above_hull_meV_per_atom": 3, "magnetic_order": "none"}, "notes_on_the_results": {"notes": ["Aligned by the mean electrostatic potential, HSE06's valence-band top lies 0.73 eV below r²SCAN's, and its conduction-band bottom 0.34 eV above r²SCAN's, whose gap is 4.40 eV with the supercell's settings. These values leave out spin–orbit coupling, which hardly changes the ground state's gap. Unless it is said below, a deep level stays put while those edges move, so its depth changes by that edge's shift.", "The formation energies and levels are from single points in our DFT code with r²SCAN, at the same k-point, on the structures that VASP relaxed: the perfect cell's and the defect's at charges of +1, 0, −1, −2 and −3. The elements' energies are our DFT code's too, as the chemical potentials are. The structures, the spins, the orbitals that decide which states count and the relaxation that follows a capture are VASP's. So are r²SCAN's own gap and band edges above.", "At a charge of +1, it has 6 O at 1.82 to 2.24 Å, where Hf had 6 O at 2.06 to 2.13 Å. At a charge of 0, with one unpaired electron and 88% of the atoms' spin on one V, it has 6 O at 1.86 to 2.09 Å, where Hf had 6 O at 2.06 to 2.13 Å. At a charge of −1, with two unpaired electrons and 97% of the atoms' spin on one V, it has 6 O at 1.98 to 2.19 Å, where Hf had 6 O at 2.06 to 2.13 Å. At a charge of −2, with three unpaired electrons and 95% of the atoms' spin on one V, it has 6 O at 2.13 to 2.26 Å, where Hf had 6 O at 2.06 to 2.13 Å.", "These energies put the crystal 3 meV per atom above its competing phases of other formulas, which is within the functional's error, so it is taken as level with them, which narrows the chemical potentials' range or fixes them.", "At a charge of +1 the defect can capture an electron from the conduction-band bottom, which frees 3.25 eV. The atoms then move, by 3.1 amu^½ Å in mass-weighted distance, and give 1.22 eV to phonons, so the emission peaks at 2.02 eV. Of that relaxation, 0.41 eV is the correction for the cell's size, mostly for the ions' polarisation beyond it. The motion and its forces are only those within the cell. By the forces that set off that motion, the phonons' mean energy is 70 meV, and so the Huang–Rhys factor is 18. That makes the band 0.69 eV wide at half its height in the cold, and 0.74 eV at 300 K. The two states' parabolas cross 0.84 eV up, which is the classical barrier to capture without light. Any error in HSE06's gap passes into these energies. Stiff modes rule the phonons' mean energy, so the Huang–Rhys factor is a lower bound. This isn't the light of a transition within V's own d or f shells, which wasn't calculated. In our tests in GaN, this method's emission peaks were 0.15 to 0.9 eV too low.", "These numbers aren't settled, and are only for information. With the Fermi level at the valence-band top, the formation energy came out at 16.37 eV at a charge of −3.", "O₂ is taken as no richer than at 1000 K and 1 bar, and all else is at 0 K. With the Fermi level less than 1.73 eV above the valence-band top, or less than 1.53 eV below the conduction-band bottom, its energy is below zero, so it would form until it had pushed the Fermi level back.", "Only the nearest neighbours are listed, so longer bonds may be left out. HSE06 often makes so wide a gap too narrow, by a few tenths of an eV or, in the widest, by over 2 eV, so levels may lie further from one edge or both than is given, and one just inside the true gap may be missed. The edges' error also passes into the formation energies of charged states, and of those with a shallow or localised carrier.", "The remaining notes are on the crystal's structure and ground state.", "Learned potentials relaxed some other structures of this formula and put them higher, and DFT didn't calculate them, so one may still be lower."]}, "run_times": {"this_property": ["Our DFT code, r²SCAN single point, 7 runs: from 6 s (14 atoms, 60 k-points) to 5.1 min (84 atoms, 1 k-point, spin-polarised, charged cell) on 4 vCPUs, summing to 15 min.", "Our DFT code, HSE06 single point with band energies (14 atoms, 30 k-points, bands at 2 k-points): 39 s on 16 vCPUs (AMD EPYC).", "Our DFT code, r²SCAN single point with band energies (14 atoms, 135 k-points, bands at 4 k-points): 11 s on 4 vCPUs (AMD EPYC).", "Our DFT code, r²SCAN DFPT Γ-point phonons, permittivity and Born charges with their ground state (14 atoms, 60 k-points, further k-points of its own for the field's response): 1.9 min on 4 vCPUs (Intel Xeon 6975P-C).", "pydefect, finite-size charge corrections, 28 runs: 2 to 3 s each on 4 vCPUs, summing to 58 s.", "Its runs, timed or not, include those on the perfect crystal, and any on an element, but not those behind its hull of competing phases."]}}